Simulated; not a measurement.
{"formula": "NbGa2Al", "space_group": "I4/mmm", "property": "plasma frequency and Fermi velocity", "method": {"name": "r²SCAN", "program": "The DFT code and BoltzTraP2 26.3.1", "known_error": "In our tests on 28 metals, its plasma frequencies missed the measured ones by 13% in the median and were mostly too high, most of all in the magnets Fe and FeSn, at 1.7 and 2.6 times the measured."}, "notes": ["The sums over the Fermi surface are at 300 K, without spin–orbit coupling. The plasma frequency is Drude's, unscreened. All electrons are taken to have one mean free path λ, which isn't calculated. Correlations that make electrons heavier are left out."], "caution": "Some of these results are doubtful; see the notes after them.", "values": {"plasma_frequency_eV": 1.87, "rms_fermi_velocity_1e5_m_per_s": 3.86, "resistivity_times_mean_free_path_1e-16_ohm_m2": 59.5, "lowest_plasma_frequency_eV": 1.32, "highest_plasma_frequency_eV": 2.64, "resistivity_times_mean_free_path_along_best_axis_1e-16_ohm_m2": 31.1, "resistivity_times_mean_free_path_along_worst_axis_1e-16_ohm_m2": 109}, "structure": {"cell": {"a": 3.804, "c": 8.594}, "sites": [["Nb", "2a", 0, 0, 0], ["Ga", "4d", 0, 0.5, 0.25], ["Al", "2b", 0, 0, 0.5]], "relaxed_in": "r²SCAN", "starting_structure": "a calculated one, made by putting other elements into a structure from the Materials Project or the Crystallography Open Database and relaxing it with the learned potential PET-OMat"}, "ground_state": {"method": "r²SCAN", "program": "dft", "energy_above_hull_meV_per_atom": 51, "magnetic_order": "none"}, "notes_on_the_results": {"notes": ["The plasma frequency is 1.32 eV in the ab plane and 2.64 along c, with a root mean square of 1.87. On their own k-mesh, these sums have 0.14 states per eV and atom at the Fermi level.", "The resistivity times λ is 109 × 10⁻¹⁶ Ω m² in the ab plane and 31.1 along c, with a harmonic mean of 59.5.", "A check of the slopes at some points suggests that the interpolation makes the plasma frequency about 5% too low.", "The remaining notes are on the crystal's structure and ground state.", "The crystal lies 51 meV per atom above another structure of this formula, one from Alexandria in space group I-4m2."]}, "run_times": {"this_property": ["r²SCAN single point with band energies, 8 runs (4 atoms, 800 k-points): from 12 s (bands at 114 k-points) to 21 s (bands at 320 k-points) on 4 vCPUs (Intel Xeon), summing to 2.4 min.", "r²SCAN single point with band energies, 8 runs (4 atoms, 800 k-points): from 6 s (bands at 2,626 k-points) to 18 s (bands at 3,340 k-points) on 16 vCPUs, summing to 1.8 min.", "BoltzTraP2, band interpolation and Boltzmann transport, 4 runs (4 atoms, 4 bands): from 4 s (114 irreducible k-points) to 21 s (1,881 irreducible k-points) on 4 vCPUs (Intel Xeon), summing to 37 s.", "BoltzTraP2, band interpolation and Boltzmann transport, 2 runs (4 atoms, 4 bands): 2.0 min (5,252 irreducible k-points) and 29 min (16,704 irreducible k-points) on 32 vCPUs (AMD EPYC).", "Together these used 17 vCPU-hours."]}}